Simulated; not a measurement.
{"formula": "VAu8Al2", "space_group": "Cm", "property": "electric field gradients and quadrupole couplings", "method": {"name": "r²SCAN", "program": "dft", "known_error": "These runs use the DFT code's usual PAW data, as the ground state did."}, "notes": ["The gradients are for atoms at rest. Vzz is the tensor's principal value of largest size. A coupling is the size of eQVzz/h, for the isotope's tabulated quadrupole moment Q (Stone, IAEA, INDC(NDS)-0833, 2021). A site's number counts its element's sites in the structure's order.", "Spin–orbit coupling is left out, which can move the gradients at and beside Au. In our tests it moved some heavy elements' by next to nothing, and Bi's in Bi₂Se₃ by over half.", "The gradients are those of the magnetic state, whose order, uneven filling of the orbitals or slight distortion can give a site a gradient or an asymmetry that the structure's symmetry forbids. Where it makes a site's atoms differ, the largest is given. An NQR line leaves out the hyperfine field of that order, which would split it.", "The remaining notes are on the crystal's structure and ground state.", "r²SCAN can give a metal moments that are too large, or that the real one lacks, and can choose the wrong order."], "caution": "Some of these results are doubtful; see the notes after them.", "structure": {"cell": {"a": 7.514, "b": 12.898, "c": 4.737, "beta": 123.59}, "sites": [["V", "2a", 0, 0, 0], ["Au", "2a", 0.332, 0, 0.7037], ["Au", "2a", 0.5809, 0, 0.4243], ["Au", "4b", 0.2524, 0.3077, 0.7796], ["Au", "4b", 0.2738, 0.1739, 0.2833], ["Au", "4b", 0.4584, 0.3858, 0.4685], ["Al", "4b", 0.0367, 0.3405, 0.0586]], "relaxed_in": "r²SCAN", "starting_structure": "a calculated one from the Alexandria database"}, "values": {"sites": {"V": {"Vzz_1e21_V_per_m2": -2.5, "asymmetry": 0.27, "isotope": "51V", "quadrupole_coupling_size_MHz": 3.14, "highest_NQR_line_MHz": 0.668}, "Au1": {"Vzz_1e21_V_per_m2": -10.6, "asymmetry": 0.48, "Vzz_axis": "at 54° to its shortest bond (to Al)", "isotope": "197Au", "quadrupole_coupling_size_MHz": 140, "highest_NQR_line_MHz": 72.4}, "Au2": {"Vzz_1e21_V_per_m2": 3.34, "asymmetry": 0.67, "Vzz_axis": "along a", "isotope": "197Au", "quadrupole_coupling_size_MHz": 44.1, "highest_NQR_line_MHz": 23.6}, "Au3": {"Vzz_1e21_V_per_m2": -12.1, "asymmetry": 0.31, "Vzz_axis": "towards a neighbouring Au", "isotope": "197Au", "quadrupole_coupling_size_MHz": 160, "highest_NQR_line_MHz": 81.2}, "Au4": {"Vzz_1e21_V_per_m2": -10.1, "asymmetry": 0.19, "Vzz_axis": "towards a neighbouring Au", "isotope": "197Au", "quadrupole_coupling_size_MHz": 134, "highest_NQR_line_MHz": 67.5}, "Au5": {"Vzz_1e21_V_per_m2": 12.0, "asymmetry": 0.99, "isotope": "197Au", "quadrupole_coupling_size_MHz": 159, "highest_NQR_line_MHz": 91.6}, "Al": {"Vzz_1e21_V_per_m2": -1.65, "asymmetry": 0.45, "isotope": "27Al", "quadrupole_coupling_size_MHz": 5.84, "highest_NQR_line_MHz": 1.69}}}, "ground_state": {"method": "r²SCAN", "program": "dft", "energy_above_hull_meV_per_atom": 73, "magnetic_order": "antiferromagnetic"}, "notes_on_the_results": {"notes": ["By Löwdin's projections in the DFT code, Au1's d orbitals hold 9.67 electrons, and dxy + dx²−y² − (dxz + dyz)/2 − dz² is +0.02, with z along the axis of Vzz; Au3's d orbitals hold 9.68 electrons, and dxy + dx²−y² − (dxz + dyz)/2 − dz² is +0.02, with z along the axis of Vzz; Au5's d orbitals hold 9.71 electrons, and dxy + dx²−y² − (dxz + dyz)/2 − dz² is −0.03, with z along the axis of Vzz. These counts move charge from anions to cations, so they compare only between sites with like neighbours, and to about 0.03 electron. A positive imbalance makes Vzz more positive, but uneven p orbitals, which aren't counted, often outweigh it.", "The gradient at Au1, Au2, Au3, Au4 and Au5 is less sure than the known error says. Those of linear gold(I) were 11 to 38% too small, and those of square-planar gold(III) up to 1.9 mm/s off, most of all where the measured one is near zero.", "At V and Al, a coarser mesh of k-points may change the gradient by up to a quarter, or by 0.04 × 10²¹ V/m² where it is small.", "Where the asymmetry is near 1, Vzz's sign and axis say little."]}, "run_times": {"this_property": ["r²SCAN single point with electric field gradients (22 atoms, 567 k-points, spin-polarised): 6.7 min on 16 vCPUs (Intel Xeon).", "r²SCAN single point with electric field gradients on a coarser k-mesh as a check (22 atoms, 240 k-points, spin-polarised): 3.3 min on 16 vCPUs (Intel Xeon).", "r²SCAN single point (22 atoms, 240 k-points, spin-polarised): 13 min on 16 vCPUs (Intel Xeon).", "Together these used 6.2 vCPU-hours."]}}